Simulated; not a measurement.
{"formula": "Cu3Zn(P2O7)2", "space_group": "P2_1/c", "property": "magnetic ground state among collinear orders", "method": {"name": "r²SCAN", "program": "dft", "known_error": "On insulators without a U in our tests, it told rightly whether a magnet has a net moment or is an antiferromagnet in 124 of 135, missed measured ordered moments by 0.4 μB on average, and gave an order to 9 of 22 that really have none. Its competing phases and elements may have used any of our builds. Put on one zero, their energies agreed within 0.13 meV per atom in nine of ten, but about one magnetic run in fifty ended in another state."}, "notes": ["The moments are spins alone, and a site's is that within a sphere whose radius is about 0.4 of its atom's shortest bond.", "A label such as Cu1 counts that element's sites, in the structure's order."], "caution": "Some of these results are doubtful; see the notes after them.", "structure": {"cell": {"a": 7.083, "b": 7.808, "c": 9.255, "beta": 107.1}, "sites": [["Cu", "2a", 0, 0, 0], ["Cu", "4e", 0.1724, 0.1339, 0.5035], ["Zn", "2b", 0.5, 0, 0], ["P", "4e", 0.1157, 0.7147, 0.8016], ["P", "4e", 0.4276, 0.0395, 0.3007], ["O", "4e", 0.0088, 0.5955, 0.8786], ["O", "4e", 0.0259, 0.7108, 0.6275], ["O", "4e", 0.1494, 0.6088, 0.374], ["O", "4e", 0.3335, 0.6408, 0.8272], ["O", "4e", 0.3455, 0.1795, 0.3789], ["O", "4e", 0.3541, 0.5126, 0.1453], ["O", "4e", 0.357, 0.0713, 0.1276]], "relaxed_in": "r²SCAN", "starting_structure": "a calculated one from the Materials Project"}, "values": {"magnetic_order": "antiferromagnetic", "kind_of_order_is_decided_in_this_method": true, "net_moment_μB_per_formula_unit": 0.0, "site_moments_μB": {"Cu1": [0.7, -0.7], "Cu2": [0.73, -0.73], "O1": [0.04, -0.04], "O3": [0.04, -0.04], "O5": [0.05, -0.05], "O6": [0.05, -0.05]}, "list_of_orders": [{"order": "the ground state's order (spins opposed in all of the Cu1–Cu2 pairs at 3.10 Å, none at 4.58 Å and all of the Cu2–Cu2 pairs at 4.97 Å)", "energy_meV_per_magnetic_atom": -6.8}, {"order": "spins opposed in half of the Cu1–Cu2 pairs at 3.10 Å, half at 4.58 Å and all of the Cu2–Cu2 pairs at 4.97 Å", "energy_meV_per_magnetic_atom": -5.8}, {"order": "spins opposed in none of the Cu1–Cu2 pairs at 3.10 Å, all at 4.58 Å and all of the Cu2–Cu2 pairs at 4.97 Å", "energy_meV_per_magnetic_atom": -5.1}, {"order": "parallel spins", "energy_meV_per_magnetic_atom": 0}]}, "ground_state": {"method": "r²SCAN", "program": "dft", "energy_above_hull_meV_per_atom": 52}, "notes_on_the_results": {"notes": ["By their coarse meshes of k-points, the list's energies can be several meV off.", "Spins are opposed in all of the Cu1–Cu2 pairs at 3.10 Å and in none of the Cu2–Cu2 pairs at 3.20 Å.", "This is the lowest state found from 20 collinear starts. The list's distances and energies, per Cu, are from rougher runs with fewer k-points, on the structure relaxed from parallel spins. With the full k-points, and relaxed only where that promised a gain, this state lies 6.8 meV per Cu below parallel spins. Relaxing this order promised next to no gain, so its structure is the one to which the parallel start relaxed. The list leaves out further states, from −4.8 up.", "Without a U, the gap in r²SCAN of a compound with moments on an open d shell can be several times too narrow."]}}